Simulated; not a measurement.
{"material": "amorphous SiO₂/largely crystalline HfO₂ with an oxide layer of 75% Te and 25% Ga", "family": "dipole layers between amorphous silica and largely crystalline hafnia", "design": {"dopant": "Ga", "codopant": "Te", "share": 75}, "added_cations_1e14_per_cm2": {"Ga": 1.81, "Te": 5.44}, "method": "Learned potentials made this structure. NEP89 quenched the two films, and PET-MAD relaxed them, and then, with every mass set to 25 u, melted the middle of the stack at 5000 K, held it at 3200 K for 4.5 ps, cooled it to 1400 K in 9 ps and then to 100 K, and relaxed it. r²SCAN at 500 eV (PAW, Γ point, dipole correction) then relaxed it for up to 12 steps, towards 0.12 eV/Å. Atoms tagged 0 stayed where the potentials put them, and those tagged 2 moved as one body. The undoped stacks' and crystalline oxides' values were calculated beforehand in the DFT code, with the same PAW files. A threshold shift is the vacuum step of a blank, which is the same stack with a layer of HfO₂, less this stack's.", "check_against_measurements": "This method missed its check: for six elements, differences between mean shifts were 0.32 V off, where 0.25 was allowed and predicting no change gives 0.44. That supports a large change's direction, and not its size. The other quantities are unchecked. No measured shift was compared for Ga. No measured shift was compared for Te.", "limits": "There is no silicon channel, gate metal or fixed charge, and the layer was put at the interface by hand. The potentials have no explicit long-range electrostatics. PET-MAD's energies favour large dipoles more than r²SCAN's do, so it probably exaggerates differences between layers. The slab's free faces can set its gap. The melt's height is fixed by an assumed volume for each oxide, which the added thickness mostly repeats.", "note": "This is one small glass. Its step scatters from glass to glass by 0.6 to 1.2 V, depending on the layer, so only the mean of many is a prediction. A state's shares are as the DFT code divides it among the atoms, and another division would give other shares.", "zero_of_the_shifts": "The blank only adds HfO₂ to HfO₂, which should shift nothing, yet its vacuum step lies 0.26 ± 0.05 V from that of the stack with no layer, for an unknown cause. So the zero of these shifts is unsure by about that much, and those from the blank were mostly more negative than the measured ones.", "threshold_shift_of_all_cells_V": {"mean": -0.64, "standard_error": 0.068, "cells": 127, "mean_from_the_stack_with_no_layer": -0.374}, "r2SCAN": {"vacuum_step_hafnia_less_silica_eV": -1.016, "slab_gap_eV": 3.753, "highest_filled_state_shares": {"O": 0.85, "Si": 0.0, "Hf": 0.03, "Te": 0.11, "Ga": 0.0}, "lowest_empty_state_shares": {"O": 0.45, "Si": 0.0, "Hf": 0.05, "Te": 0.48, "Ga": 0.02}, "threshold_shift_V": 0.009, "largest_force_left_eV_per_angstrom": 0.112, "dopants": {"Ga": {"effective_coordination_number": 3.96, "oxygen_bond_angstrom": 1.857, "share_of_its_oxygens_on_Si": 0.25, "share_of_its_oxygens_on_Hf": 0.25}, "Te": {"effective_coordination_number": 3.08, "oxygen_bond_angstrom": 1.908, "share_of_its_oxygens_on_Si": 0.05, "share_of_its_oxygens_on_Hf": 0.63}}, "Si_O_Si_bridges": 46, "oxygens_on_one_Si": 4, "O_O_bonds": 0}, "structure_from_the_learned_potentials": {"cell_angstrom": [10.5, 10.5, 30.0], "elements": "O Si O Si O O O O O O Si O Si O O O O Si O Si O O O Si O O Si O O O O Si Si Si O O Si O Si O O O O O O O Si Si Si O Si O Si Si O Si O O O O Si O Si Si O O O O O O Si O O Hf O O Hf Hf Hf Hf O Hf O O Hf O Hf Hf Hf Hf O Hf O O O Hf O O Hf Hf O O O O O O O O O O O Hf Hf O O O O O Hf O Hf Hf O Hf Hf O O O Hf O O O O O O O Hf O O O O O O O O O O O Te O O Te O O O Te O Te O O O O O Te Ga Ga Te", "tags": "01110011101001001010010001100110000011100011000111010000011110111111101121121222211212222111122112211222212212121121222121121112222112111112121111111111111111111111111", "positions_angstrom": [[3.092, 1.121, 7.719], [0.712, 9.282, 10.482], [5.469, 6.324, 9.532], [6.194, 7.477, 10.366], [2.183, 6.984, 5.928], [3.866, 6.94, 7.968], [1.965, 2.04, 9.879], [10.075, 8.427, 9.665], [4.697, 1.619, 14.562], [9.058, 6.115, 8.637], [7.292, 1.365, 12.02], [5.565, 9.463, 7.56], [1.804, 0.98, 8.684], [0.148, 6.061, 10.697], [3.583, 2.873, 5.905], [0.832, 9.074, 6.566], [0.934, 2.141, 12.285], [8.568, 6.41, 7.126], [1.773, 10.0, 9.481], [7.041, 9.083, 8.122], [3.903, 4.361, 8.202], [1.253, 8.212, 11.618], [1.005, 6.893, 8.239], [4.42, 4.039, 6.688], [9.868, 6.897, 6.237], [4.73, 9.352, 13.831], [5.888, 9.041, 12.76], [9.535, 0.22, 5.558], [8.294, 2.97, 8.187], [2.243, 0.218, 14.854], [6.574, 10.474, 12.383], [8.001, 0.454, 6.091], [0.483, 0.132, 6.293], [3.167, 1.306, 6.114], [6.786, 10.088, 5.353], [8.024, 4.979, 6.504], [3.927, 4.723, 11.829], [9.78, 2.283, 10.232], [7.936, 6.855, 12.608], [7.524, 7.674, 7.368], [7.779, 2.079, 5.912], [0.487, 0.898, 7.74], [6.863, 8.789, 9.659], [0.963, 5.857, 13.168], [7.997, 10.326, 7.62], [5.934, 3.531, 6.894], [3.774, 6.914, 6.324], [8.291, 2.736, 9.784], [2.367, 2.004, 11.459], [3.124, 0.683, 11.969], [7.532, 3.424, 6.836], [8.835, 1.419, 12.567], [3.947, 5.738, 9.075], [5.308, 9.598, 5.963], [4.627, 8.132, 5.612], [0.841, 7.464, 6.715], [4.285, 0.281, 5.546], [7.888, 4.043, 10.662], [5.271, 8.208, 11.505], [10.44, 10.433, 11.281], [10.123, 1.465, 11.591], [4.343, 5.45, 5.86], [10.305, 6.842, 9.337], [6.956, 4.219, 11.982], [6.905, 7.711, 16.434], [3.854, 5.076, 13.394], [3.312, 3.246, 11.731], [3.251, 5.55, 10.543], [5.97, 5.201, 15.452], [1.712, 0.873, 5.481], [0.39, 6.884, 12.09], [7.66, 5.287, 13.024], [3.737, 3.152, 22.64], [6.314, 8.253, 18.378], [7.768, 2.887, 18.591], [8.937, 8.398, 24.595], [3.813, 10.292, 20.467], [10.234, 3.147, 24.223], [2.323, 8.4, 23.122], [4.986, 3.148, 24.225], [6.458, 10.148, 22.833], [8.683, 3.221, 20.388], [2.505, 3.143, 18.944], [8.986, 6.647, 22.637], [8.664, 10.086, 20.496], [8.937, 1.4, 24.595], [10.234, 6.647, 24.223], [10.235, 10.146, 24.224], [7.571, 1.398, 23.119], [2.525, 6.875, 17.053], [2.881, 8.334, 21.026], [4.233, 4.016, 15.093], [1.506, 7.159, 15.343], [8.986, 10.146, 22.638], [3.688, 8.4, 24.598], [8.877, 6.726, 20.384], [0.838, 8.024, 17.775], [3.688, 4.904, 24.599], [2.322, 4.901, 23.123], [4.126, 6.309, 20.564], [2.718, 6.56, 19.083], [0.878, 4.898, 24.645], [3.688, 1.401, 24.598], [8.937, 4.899, 24.596], [1.209, 6.65, 22.834], [0.35, 6.395, 20.224], [8.988, 3.148, 22.637], [6.131, 8.397, 24.643], [3.484, 5.414, 16.135], [6.459, 3.147, 22.834], [5.153, 2.937, 16.726], [4.985, 10.147, 24.224], [1.26, 1.457, 19.16], [10.159, 8.747, 20.586], [6.13, 1.397, 24.646], [4.958, 9.456, 19.142], [1.208, 3.148, 22.836], [1.209, 10.15, 22.835], [7.572, 4.898, 23.12], [7.939, 1.426, 21.01], [2.321, 1.399, 23.123], [1.322, 8.22, 19.711], [2.368, 1.416, 20.993], [7.571, 8.398, 23.12], [3.821, 3.076, 20.526], [5.037, 4.586, 20.486], [4.882, 1.452, 20.276], [3.737, 10.149, 22.639], [4.985, 6.647, 24.223], [6.458, 6.647, 22.833], [3.737, 6.65, 22.639], [7.94, 4.983, 21.015], [6.838, 0.581, 16.188], [0.879, 8.398, 24.647], [7.561, 10.081, 18.656], [1.159, 5.313, 17.337], [1.137, 4.765, 19.261], [9.271, 9.558, 16.469], [2.476, 4.843, 20.989], [0.879, 1.397, 24.647], [2.16, 10.106, 19.229], [6.13, 4.896, 24.645], [7.641, 8.383, 20.972], [6.998, 7.969, 13.395], [4.479, 7.69, 17.051], [5.742, 6.871, 19.57], [6.676, 2.743, 12.663], [5.51, 4.715, 11.509], [8.185, 4.39, 17.41], [9.365, 3.494, 16.342], [9.454, 7.356, 12.733], [0.517, 5.559, 15.152], [0.141, 3.044, 19.993], [9.45, 6.459, 15.843], [7.305, 1.552, 10.384], [5.46, 7.032, 15.437], [8.433, 7.506, 18.539], [1.118, 1.677, 15.284], [9.362, 4.928, 18.906], [9.887, 0.565, 19.119], [1.192, 1.439, 17.14], [2.382, 3.049, 15.113], [7.502, 6.843, 11.063], [8.574, 0.566, 17.341], [9.582, 7.841, 17.085], [3.643, 0.308, 13.647], [5.034, 1.116, 16.4]]}, "structure_after_r2SCAN": {"cell_angstrom": [10.5, 10.5, 30.0], "elements": "O Si O Si O O O O O O Si O Si O O O O Si O Si O O O Si O O Si O O O O Si Si Si O O Si O Si O O O O O O O Si Si Si O Si O Si Si O Si O O O O Si O Si Si O O O O O O Si O O Hf O O Hf Hf Hf Hf O Hf O O Hf O Hf Hf Hf Hf O Hf O O O Hf O O Hf Hf O O O O O O O O O O O Hf Hf O O O O O Hf O Hf Hf O Hf Hf O O O Hf O O O O O O O Hf O O O O O O O O O O O Te O O Te O O O Te O Te O O O O O Te Ga Ga Te", "tags": "01110011101001001010010001100110000011100011000111010000011110111111101121121222211212222111122112211222212212121121222121121112222112111112121111111111111111111111111", "positions_angstrom": [[3.092, 1.121, 7.719], [0.707, 9.302, 10.477], [5.451, 6.343, 9.552], [6.157, 7.516, 10.375], [2.183, 6.984, 5.928], [3.866, 6.94, 7.968], [1.954, 2.049, 9.871], [10.075, 8.44, 9.653], [4.636, 1.697, 14.571], [9.058, 6.115, 8.637], [7.286, 1.4, 12.028], [5.565, 9.463, 7.56], [1.804, 0.98, 8.684], [0.124, 6.095, 10.722], [3.583, 2.873, 5.905], [0.832, 9.074, 6.566], [0.92, 2.179, 12.276], [8.568, 6.41, 7.126], [1.783, 10.001, 9.476], [7.041, 9.083, 8.122], [3.903, 4.361, 8.202], [1.22, 8.246, 11.636], [1.005, 6.893, 8.239], [4.42, 4.039, 6.688], [9.868, 6.897, 6.237], [4.679, 9.434, 13.82], [5.838, 9.101, 12.758], [9.535, 0.22, 5.558], [8.294, 2.97, 8.187], [2.191, 0.326, 14.896], [6.558, 10.516, 12.389], [8.001, 0.454, 6.091], [0.483, 0.132, 6.293], [3.167, 1.306, 6.114], [6.786, 10.088, 5.353], [8.024, 4.979, 6.504], [3.901, 4.737, 11.83], [9.766, 2.333, 10.241], [7.883, 6.905, 12.626], [7.524, 7.674, 7.368], [7.779, 2.079, 5.912], [0.487, 0.898, 7.74], [6.859, 8.802, 9.658], [0.85, 5.924, 13.231], [7.997, 10.326, 7.62], [5.934, 3.531, 6.894], [3.774, 6.914, 6.324], [8.276, 2.768, 9.791], [2.35, 2.025, 11.453], [3.082, 0.697, 11.977], [7.532, 3.424, 6.836], [8.832, 1.433, 12.569], [3.947, 5.738, 9.075], [5.308, 9.598, 5.963], [4.627, 8.132, 5.612], [0.841, 7.464, 6.715], [4.285, 0.281, 5.546], [7.854, 4.081, 10.653], [5.23, 8.268, 11.495], [10.433, 10.472, 11.244], [10.113, 1.495, 11.586], [4.343, 5.45, 5.86], [10.301, 6.852, 9.341], [6.947, 4.257, 11.994], [6.784, 7.87, 16.483], [3.772, 5.118, 13.385], [3.316, 3.25, 11.73], [3.233, 5.548, 10.531], [5.85, 5.371, 15.503], [1.712, 0.873, 5.481], [0.331, 6.939, 12.111], [7.647, 5.328, 13.04], [3.6, 3.291, 22.704], [6.157, 8.389, 18.441], [7.634, 2.997, 18.662], [8.801, 8.538, 24.659], [3.662, 10.424, 20.527], [10.098, 3.286, 24.287], [2.186, 8.539, 23.186], [4.85, 3.287, 24.288], [6.321, 10.287, 22.896], [8.547, 3.342, 20.457], [2.353, 3.272, 18.993], [8.85, 6.786, 22.701], [8.527, 10.221, 20.554], [8.8, 1.54, 24.658], [10.098, 6.786, 24.286], [10.099, 10.286, 24.288], [7.435, 1.537, 23.183], [2.397, 6.999, 17.101], [2.734, 8.468, 21.085], [4.132, 4.165, 15.138], [1.384, 7.262, 15.378], [8.85, 10.286, 22.701], [3.552, 8.54, 24.662], [8.733, 6.861, 20.443], [0.687, 8.141, 17.824], [3.551, 5.043, 24.663], [2.185, 5.04, 23.187], [3.97, 6.457, 20.626], [2.582, 6.717, 19.13], [0.742, 5.037, 24.709], [3.551, 1.54, 24.661], [8.801, 5.038, 24.66], [1.073, 6.789, 22.898], [0.2, 6.529, 20.273], [8.851, 3.287, 22.7], [5.994, 8.536, 24.707], [3.332, 5.543, 16.147], [6.323, 3.286, 22.898], [5.102, 3.066, 16.714], [4.849, 10.286, 24.288], [1.125, 1.586, 19.202], [10.019, 8.883, 20.637], [5.994, 1.536, 24.71], [4.801, 9.606, 19.178], [1.072, 3.287, 22.9], [1.072, 10.289, 22.899], [7.436, 5.037, 23.183], [7.806, 1.558, 21.082], [2.185, 1.538, 23.187], [1.175, 8.349, 19.759], [2.207, 1.551, 21.048], [7.435, 8.537, 23.184], [3.665, 3.215, 20.588], [4.865, 4.732, 20.537], [4.722, 1.588, 20.372], [3.6, 10.288, 22.703], [4.849, 6.786, 24.287], [6.321, 6.786, 22.896], [3.601, 6.79, 22.703], [7.81, 5.111, 21.071], [6.713, 0.701, 16.239], [0.743, 8.537, 24.711], [7.43, 10.208, 18.705], [1.044, 5.438, 17.397], [0.986, 4.892, 19.317], [9.143, 9.673, 16.534], [2.315, 4.985, 21.042], [0.743, 1.536, 24.711], [2.014, 10.235, 19.288], [5.994, 5.036, 24.709], [7.499, 8.529, 21.027], [6.927, 8.009, 13.406], [4.363, 7.781, 17.101], [5.594, 7.038, 19.663], [6.689, 2.78, 12.67], [5.49, 4.746, 11.547], [8.058, 4.46, 17.47], [9.261, 3.572, 16.444], [9.389, 7.444, 12.714], [0.398, 5.679, 15.198], [-0.004, 3.169, 20.045], [9.333, 6.582, 15.856], [7.298, 1.584, 10.392], [5.363, 7.188, 15.481], [8.29, 7.625, 18.596], [1.058, 1.765, 15.336], [9.217, 5.05, 18.94], [9.742, 0.712, 19.166], [1.107, 1.507, 17.177], [2.317, 3.126, 15.214], [7.447, 6.87, 11.085], [8.448, 0.675, 17.39], [9.43, 7.945, 17.126], [3.583, 0.386, 13.673], [4.93, 1.251, 16.412]]}, "run_times": ["melt and quench of 2 cells with the learned potential PET-MAD, 64 runs (167 atoms): 2,304 to 5,700 s each on 4 vCPUs (AMD EPYC, Intel Xeon).", "r²SCAN relaxation, 128 runs (167 atoms): 124 to 1,288 s each on 16 vCPUs (AMD EPYC, Intel Xeon).", "HSE06 single point, 3 runs (167 atoms): 437 to 602 s each on 16 vCPUs (AMD EPYC)."]}